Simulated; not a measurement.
{"formula": "Ra3CdGe2O8", "space_group": "P-3m1", "property": "refractive index and optical absorption", "method": {"name": "r²SCAN by independent particles, moved to HSE06's gap, without excitons, local fields, phonons or spin–orbit coupling", "program": "dft", "known_error": "In our tests on 54 crystals with direct gaps over 1.2 eV, it missed the refractive index measured below the gap by 3% on average, while Abbe numbers were about a quarter too high, and absorption near the edge was often only half the measured."}, "notes": ["The remaining notes are on the crystal's structure and ground state.", "Nearly all the compounds of Ra from which the hull is built are copies of like elements' compounds, so a missing competing phase is likelier than usual.", "The gap in r²SCAN is typically 20 to 30% too narrow, by our tests."], "caution": "Some of these results are doubtful; see the notes after them.", "structure": {"cell": {"a": 5.937, "c": 7.659}, "sites": [["Ra", "1a", 0, 0, 0], ["Ra", "2d", "1/3", "2/3", 0.3361], ["Cd", "1b", 0, 0, 0.5], ["Ge", "2d", "1/3", "2/3", 0.7786], ["O", "2d", "1/3", "2/3", 1.0032], ["O", "6i", 0.1739, 0.8261, 0.6896]], "relaxed_in": "r²SCAN", "starting_structure": "a guess, made by putting other elements into another crystal's structure, with its cell estimated from like compounds, by learned potentials and a fit to DFT's volumes"}, "values": {"refractive_index_at_long_wavelengths": 1.87, "electronic_permittivity": 3.49, "refractive_index_at_589_nm": 1.9, "refractive_index_at_589_nm_by_polarisation": {"across c": 1.88, "along c": 1.93}, "birefringence_at_long_wavelengths": 0.049, "birefringence_at_589_nm": 0.052, "abbe_number": 41, "onset_of_direct_absorption_at_1_per_μm_eV": 4.75, "onset_above_band_gap_eV": 0.32, "onset_of_direct_absorption_at_10_per_μm_eV": 5.4, "direct_absorption_at_589_nm_per_μm": 0, "efficiency_of_an_ideal_solar_cell_0.5_μm_thick_by_direct_absorption_percent": 0.0}, "ground_state": {"method": "r²SCAN", "program": "dft", "energy_above_hull_meV_per_atom": 7, "magnetic_order": "none"}, "notes_on_the_results": {"notes": ["Every transition is moved up by 0.98 eV, which makes the least direct gap 4.56 eV, as in HSE06. The band gap in HSE06 is 4.43 eV, and without phonons nothing is absorbed between the two.", "The transition across r²SCAN's least direct gap, at Γ, is weak: its Kane energy 2|p|²/m is 0.44 eV, as a mean over polarisations (0.65 across c and 0.00 along c). That is summed over the 2 transitions within about 0.03 eV of the lowest. The first transition at that point whose mean Kane energy is 1 eV or more lies 0.19 eV higher.", "Some polarisation reaches 1 per μm at 4.73 eV, and at 4.97 eV all of them do, a spread of 0.25 eV. By axis, it is first reached at 4.73 eV across c and 4.97 eV along c.", "Up to 12 eV, the mean ε₂, smoothed by 0.1 eV, has peaks of 4.4 at 7.9 eV and 3.5 at 11.3 eV.", "Spin–orbit coupling, which is left out, narrows the least direct gap by 0.09 eV, and may move the onsets by as much.", "The onsets share the error of HSE06's gap. In our tests on crystals other than halides to which it gave 4 to 6 eV, HSE06 missed 14 measured band gaps by 0.4 eV on average, nearly always too narrow, and 28 edges of absorption by as much, either way."]}, "run_times": {"this_property": ["HSE06 single point with band energies (14 atoms, 36 k-points, bands at 4 k-points): 45 s on 16 vCPUs (Intel Xeon).", "r²SCAN single point with independent-particle optics, 2 runs (14 atoms, 100 k-points): 27 s (1 k-point for the optics, 42 empty bands) and 22 min (63 empty bands, k·p interpolation between the k-points) on 4 vCPUs (Intel Xeon).", "Together these used 1.7 vCPU-hours."]}}